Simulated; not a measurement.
{"material": "amorphous Si₃₉Ca₃₇B₂₄ oxide", "nominal_atomic_percent": {"B": 9.56, "Ca": 14.74, "O": 60.16, "Si": 15.54}, "how_its_cells_were_made": "The learned potential PET-MAD-S 1.6 cooled 6 melts of about 103 atoms (starting temperature 3700 to 4100 K) at 100 to 110 K/ps, with its pressure corrected to DFT's, to 45% of their starting temperature, and then to 300 K in a few ps. VASP, in r²SCAN+rVV10 without spin, then relaxed each glass's atoms and volume at 0 K. Springs kept the hot anions from pairing. So fast a quench leaves more disorder than a real glass has, and the composition may really crystallise or unmix.", "cell": "Number 6 of 6. One cell's values scatter about the glass's.", "atoms_in_the_cell": {"B": 10, "Ca": 15, "O": 62, "Si": 16}, "structure": {"method": "A learned potential's quench, last relaxed in r²SCAN+rVV10 by our DFT code.", "cubic_cell_side_angstrom": 10.979, "positions_angstrom": {"B": [[0.34, 1.9, 4.99], [0.74, 9.75, 4.73], [2.4, 2.31, 5.86], [2.97, 8.9, 4.35], [4.92, 1.79, 1.85], [6.91, 3.08, 5.67], [8.94, 7.73, 6.05], [2.67, 10.68, 6.08], [8.04, 4.08, 0.46], [0.97, 1.12, 2.64]], "Ca": [[10.13, 4.37, 5.81], [0.75, 8.4, 1.73], [8.64, 0.08, 5.39], [6.34, 4.59, 2.92], [5.78, 8.49, 5.22], [8.94, 2.48, 2.97], [0.39, 0.61, 0.12], [5.31, 0.8, 7.71], [8.88, 8.87, 3.08], [6.62, 7.56, 0.73], [7.01, 0.85, 0.33], [4.91, 1.77, 4.56], [10.46, 6.72, 9.15], [0.21, 9.47, 7.79], [7.88, 8.83, 8.32]], "O": [[3.96, 7.7, 7.28], [0.95, 6.87, 10.93], [8.13, 8.65, 5.43], [8.0, 5.35, 1.14], [5.21, 6.44, 2.08], [10.37, 4.41, 1.4], [5.7, 5.07, 9.3], [2.41, 6.1, 5.88], [6.58, 9.08, 2.77], [3.85, 7.98, 3.86], [6.29, 6.1, 4.72], [6.25, 10.8, 4.77], [1.84, 4.52, 0.98], [1.37, 10.36, 9.57], [9.39, 2.26, 8.4], [1.04, 2.32, 6.12], [7.99, 6.69, 9.58], [7.56, 3.0, 1.13], [3.91, 9.35, 9.52], [10.96, 3.03, 10.36], [3.48, 5.3, 3.72], [7.56, 9.49, 10.91], [2.6, 6.94, 1.86], [8.54, 4.02, 10.17], [0.23, 2.15, 1.94], [3.08, 3.43, 5.47], [1.63, 8.87, 4.04], [9.97, 1.99, 4.97], [3.22, 5.38, 8.16], [7.04, 1.01, 9.07], [10.0, 9.74, 1.15], [0.89, 4.56, 4.41], [6.99, 2.81, 4.34], [8.08, 0.26, 2.91], [5.52, 0.59, 2.32], [9.82, 8.89, 9.61], [3.81, 3.43, 9.71], [6.09, 2.36, 6.46], [10.44, 9.82, 4.41], [1.39, 7.46, 7.95], [6.77, 6.48, 7.24], [8.83, 6.37, 5.67], [4.73, 1.68, 0.47], [9.67, 7.98, 7.13], [2.98, 10.34, 7.44], [8.96, 10.8, 7.62], [10.32, 4.66, 8.24], [1.25, 10.42, 5.84], [3.49, 9.86, 5.17], [9.81, 6.99, 2.27], [5.69, 7.61, 9.32], [1.35, 0.0, 2.06], [5.79, 9.51, 7.53], [9.22, 0.39, 10.25], [2.07, 2.17, 0.32], [4.68, 2.83, 2.59], [3.52, 0.96, 9.36], [3.56, 5.94, 10.65], [7.64, 4.18, 6.2], [3.13, 1.14, 5.94], [8.85, 4.7, 3.5], [1.15, 1.41, 3.98]], "Si": [[6.59, 10.64, 3.19], [3.85, 6.63, 2.87], [0.65, 3.42, 0.86], [2.84, 10.49, 9.04], [2.37, 4.85, 4.83], [8.61, 0.9, 8.75], [9.15, 9.72, 10.78], [2.64, 6.69, 7.36], [4.77, 8.58, 8.37], [4.07, 4.99, 9.45], [9.39, 5.45, 2.19], [2.17, 6.04, 0.53], [7.32, 5.74, 5.86], [9.82, 3.56, 9.28], [3.44, 2.12, 10.53], [6.64, 6.3, 8.86]]}}, "density": {"method": "The volume that VASP's r²SCAN+rVV10 gave after the learned potential's quench.", "known_error": "It was 4% from the measured density (root mean square) in 45 oxide glasses and dense films.", "g_per_cm3": 2.7}, "thermal_conductivity": {"method": "Calculated by the harmonic theory of Allen and Feldman, in r²SCAN+rVV10 without spin, by our plane-wave PAW DFT code. That relaxed the cell's atoms again at its volume, to 0.003 eV/Å, and found its force constants by perturbation theory, at 500 eV and Γ. They were interpolated to 4×4×4 wavevectors, with the long-ranged forces of the Born charges. A mode's diffusivity sums its couplings to the others by the heat flux, and we gave that sum's delta function a Gaussian's standard deviation of 1.3 meV, which is four spacings of the lower half of the modes. The modes have Bose–Einstein statistics, and the structure is frozen at every temperature. Anharmonicity, the long free paths of sound waves, any electrons' heat and a film's interfaces are left out.", "known_error": "It usually reads low, and it failed its check on films. For about 55 bulk oxide glasses at room temperature, it gave a median 0.8 of the measured value, and 0.65 to 1.1 for eight in ten. About a quarter of those were measured as diffusivities, which we multiplied by our own heat capacities. For 19 oxide and nitride films the median was 0.8 too, but that range was 0.5 to 1.6, and it predicted the changes between one laboratory's films no better than assuming none. In–Zn and In–Ga–Zn oxides read 0.45 to 0.75, and no oxide of Hf or Zr could be checked. Other temperatures are nearly unchecked, and the cold values can be much lower still, as Si₃N₄'s was at 100 K.", "at_300_k_w_per_m_k": 0.797, "along_x_y_and_z_at_300_k_w_per_m_k": [0.711, 0.908, 0.771], "by_temperature_w_per_m_k": {"100 K": 0.445, "150 K": 0.595, "200 K": 0.689, "250 K": 0.751, "300 K": 0.797, "400 K": 0.856, "500 K": 0.893, "600 K": 0.917}}, "dielectric_response": {"method": "Perturbation theory in r²SCAN+rVV10 by our DFT code, on a shifted 2×2×2 mesh, with the ions' part from the harmonic modes at Γ. One soft mode can dominate that part in a cell.", "known_error": "These weren't themselves checked against measurements. In 356 oxide cells both constants were a median 2% above those of a method in VASP, whose static constant erred by about 25% against measured oxides. That one was 1.6 to 1.8 times too high for five of nine films with much La or Zr, and only 0.4 to 0.6 of the four highest measured constants, those of Nb₂O₅, SrTa₂O₆, LaLuO₃ and a bismuth borate.", "electronic_dielectric_constant": 2.6, "static_dielectric_constant": 7.99, "mean_born_charges_e": {"B": 2.17, "Ca": 2.35, "O": -1.73, "Si": 3.15}}, "run_times": ["r²SCAN+rVV10 relaxation, perturbation theory with a field and Allen–Feldman sums in our DFT code (103 atoms): 478 s on 16 vCPUs (AMD EPYC)."]}